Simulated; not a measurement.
{"title": "Co dissolved in C49 TiSi₂", "series": ["Co in silicides, between the sites", "Co in silicides, on a metal's site", "Co in silicides, on a non-metal's site", "Guests in C49 TiSi₂, between the sites", "Guests in C49 TiSi₂, on the Si site", "Guests in C49 TiSi₂, on the Ti site"], "method": "Plane-wave PAW DFT in our DFT code, in a neutral periodic cell of the ideal crystal, of fixed size, at 0 K, with no zero-point energy or spin–orbit coupling. The learned potentials PET-MAD-S 1.6 and PET-OMat-S 1.0 proposed starting structures, and give none of the values. r²SCAN relaxed them with quicker settings: a 2×2×2 k-mesh, a smearing of 0.2 eV, coarser grids, larger cores for a host's late metals, and plane waves that fade out around 390 eV. r²SCAN's energies are single points at those structures, on a 5×5×5 mesh (interpolated from a coarser one) with that cutoff at 510 eV and a search for lower electronic and magnetic states, and are extrapolated from a smearing of 0.1 eV to none. PBEsol, RPBE and optB86b-vdW gave single points on the coarse mesh, with spin only where r²SCAN has moments and with those structures stretched to each one's own lattice, and take r²SCAN's correction for the mesh.", "definitions": "A solution energy is that of putting one guest atom in the crystal, and is positive where that costs energy. The guest comes from hexagonal close-packed Co, whose atoms' moments, in μB, are 1.8 in r²SCAN, 1.6 in PBEsol, 1.6 in RPBE and 1.6 in optB86b-vdW. A removed host atom goes to a reservoir at either of two limits. Each is where the host meets that pure element (hexagonal close-packed Ti; diamond-cubic Si) or, if that comes first, where the other element's vacancies cost nothing. Each method has its own limits, which are named as in r²SCAN. These are outer bounds, which ignore antisites, the host's other compounds and any that the guest would form. A relaxation volume is by how much the defect would swell the crystal at a fixed shape (which the bulk modulus also assumes), from the cell's pressure. The strain energy is roughly what that swelling would take off the solution energy, and hasn't been taken off. A route's highest saddle includes the making of any vacancy, and so is its activation energy in equilibrium, along its easiest direction. Routes and sites that aren't listed aren't compared, and may be lower.", "known_errors": "These solution energies haven't been checked against measurements. Interstitials' barriers in compounds haven't been checked against measurements. In compounds, activation energies were on average 51% off the measured ones, and 9 of 10 were too high. That misses our mark for the values. In tests, a final mesh 1.6 times as dense moved 9 solution energies by 0.03 eV on average (0.9% of their size, and 0.06 eV at most). Cells of twice the size moved 15 solution energies by 0.05 eV on average (1.4% of their size, and 0.19 eV at most). VASP in our DFT code's place moved 9 solution energies by 0.01 eV on average (0.3% of their size, and 0.03 eV at most).", "doubts": ["Some of these results are doubtful; see the notes after them."], "host": {"name": "C49 TiSi₂", "structure": "ZrSi₂ type (C49)", "space_group": "Cmcm (63)", "r²SCAN lattice constants, Å": [3.527, 13.514, 3.565], "r²SCAN bulk modulus, GPa": 139, "supercell": "120 sites, at least 13.2 Å from their images", "formation energy, eV per atom": {"r²SCAN": -0.55, "PBEsol": -0.67, "RPBE": -0.52, "optB86b-vdW": -0.57}, "r²SCAN mean Bader charges, e": {"Ti": 1.25, "Si": -0.62}, "r²SCAN chemical potentials, in eV from the pure elements'": {"Ti-rich (where Si vacancies cost nothing)": {"Ti": -0.25, "Si": -0.7}, "Si-rich": {"Ti": -1.66, "Si": 0.0}}}, "sites": {"on the Ti site": {"solution energy, eV": {"against pure Ti": {"r²SCAN": 2.72, "PBEsol": 2.37, "RPBE": 2.21, "optB86b-vdW": 2.33}, "Ti-rich (where Si vacancies cost nothing)": {"r²SCAN": 2.47, "PBEsol": 2.37, "RPBE": 2.02, "optB86b-vdW": 2.33}, "Si-rich": {"r²SCAN": 1.06, "PBEsol": 0.35, "RPBE": 0.64, "optB86b-vdW": 0.63}}, "agreement": "r²SCAN, PBEsol, RPBE and optB86b-vdW put its value against pure Ti from 2.21 to 2.72 eV, a spread of 19% of r²SCAN's value.", "in r²SCAN": {"guest's nearest atoms' distances, Å": {"Si": [2.22, 2.31, 2.31, 2.41, 2.47, 2.47, 2.78, 2.79]}, "guest's Bader charge, e": -0.52, "guest's Bader volume, Å³": 12.7, "guest's moment, μB": 0.0, "relaxation volume, Å³": -2.5, "those distances in the perfect crystal, Å": {"Si": [2.58, 2.58, 2.58, 2.58, 2.66, 2.66, 2.66, 2.66, 2.81, 2.81], "Ti": [3.31, 3.31]}, "guest's distance from the site, Å": 0.59, "largest move of a host atom, Å": 0.16, "strain energy of the fixed cell, eV": 0.0, "atoms around the guest (x y z from it, Å)": "Si -0.01 -1.54 1.61; Si 1.76 -1.47 -0.22; Si -1.77 -1.47 -0.22; Si -0.01 -1.36 -1.99; Si 1.66 1.08 1.47; Si -1.67 1.08 1.47; Si 1.62 1.08 -1.97; Si -1.64 1.08 -1.97; Si 1.72 2.71 -0.26; Si -1.73 2.71 -0.26; Ti -0.01 0.52 3.34"}}, "on the Si site": {"solution energy, eV": {"against pure Si": {"r²SCAN": 0.03, "PBEsol": -0.13, "RPBE": -0.23, "optB86b-vdW": -0.19}, "Ti-rich (where Si vacancies cost nothing)": {"r²SCAN": -0.67, "PBEsol": -1.13, "RPBE": -0.91, "optB86b-vdW": -1.04}, "Si-rich": {"r²SCAN": 0.03, "PBEsol": -0.13, "RPBE": -0.23, "optB86b-vdW": -0.19}}, "agreement": "r²SCAN, PBEsol, RPBE and optB86b-vdW put its value against pure Si from -0.23 to 0.03 eV, and differ on its sign.", "in r²SCAN": {"guest's nearest atoms' distances, Å": {"Si": [2.39, 2.39, 2.39, 2.39, 2.59, 2.59], "Ti": [2.56, 2.56, 2.93, 2.93]}, "guest's Bader charge, e": -0.52, "guest's Bader volume, Å³": 12.8, "guest's moment, μB": 0.6, "relaxation volume, Å³": -3.7, "those distances in the perfect crystal, Å": {"Si": [2.51, 2.51, 2.51, 2.51, 3.13, 3.13, 3.15, 3.15], "Ti": [2.66, 2.66, 2.66, 2.66]}, "guest's distance from the site, Å": 0.32, "largest move of a host atom, Å": 0.29, "strain energy of the fixed cell, eV": 0.0, "atoms around the guest (x y z from it, Å)": "Si 1.66 0.33 -1.69; Si -1.66 0.33 -1.69; Si 1.66 0.33 1.69; Si -1.66 0.33 1.69; Ti 0.00 -1.70 1.91; Ti 0.00 -1.70 -1.91; Si -1.66 -1.99 0.00; Si 1.66 -1.99 0.00; Ti 1.79 2.33 0.00; Ti -1.79 2.33 0.00; Si 0.00 2.81 1.77; Si 0.00 2.81 -1.77", "each Wyckoff site's energy over the lowest, with the quicker settings, eV": [["4c", 0.34], ["4c", 0.0]]}}, "added, as an interstitial": {"solution energy, eV": {"r²SCAN": -0.28, "PBEsol": -0.37, "RPBE": -0.35, "optB86b-vdW": -0.35}, "agreement": "r²SCAN, PBEsol, RPBE and optB86b-vdW put it from -0.37 to -0.28 eV, a spread of 32% of r²SCAN's value.", "in r²SCAN": {"form": "The guest lies off the sites, 1.86 Å from the nearest.", "guest's nearest atoms' distances, Å": {"Si": [2.1, 2.12, 2.12, 2.14, 2.14]}, "guest's Bader charge, e": -2.06, "guest's Bader volume, Å³": 15.0, "guest's moment, μB": 0.0, "relaxation volume, Å³": 13.2, "atoms around the guest (x y z from it, Å)": "Si 0.00 2.10 0.00; Si 1.98 -0.77 0.00; Si -1.98 -0.77 0.00; Si 0.00 -0.79 -1.98; Si 0.00 -0.79 1.98; Ti 0.00 -2.76 0.00; Ti -1.77 1.26 -1.81; Ti 1.77 1.26 1.81; Ti -1.77 1.26 1.81; Ti 1.77 1.26 -1.81", "strain energy of the fixed cell, eV": 0.04}}}, "compared": {"Ti-rich (where Si vacancies cost nothing)": {"lowest of these sites": {"r²SCAN": "Si site", "PBEsol": "Si site", "RPBE": "Si site", "optB86b-vdW": "Si site"}, "each route's highest saddle over the guest on its lowest site, eV": {"as an interstitial": {"r²SCAN": 4.24, "PBEsol": 4.46, "RPBE": 4.06, "optB86b-vdW": 4.15}, "by Ti vacancies": {"r²SCAN": 9.43, "PBEsol": 9.82, "RPBE": 8.61, "optB86b-vdW": 9.56}, "by Si vacancies": {"r²SCAN": 1.19, "PBEsol": 1.57, "RPBE": 1.31, "optB86b-vdW": 1.37}}, "lowest of these routes": {"r²SCAN": "by Si vacancies", "PBEsol": "by Si vacancies", "RPBE": "by Si vacancies", "optB86b-vdW": "by Si vacancies"}}, "Si-rich": {"lowest of these sites": {"r²SCAN": "interstitial", "PBEsol": "interstitial", "RPBE": "interstitial", "optB86b-vdW": "interstitial"}, "each route's highest saddle over the guest on its lowest site, eV": {"as an interstitial": {"r²SCAN": 3.84, "PBEsol": 3.7, "RPBE": 3.49, "optB86b-vdW": 3.47}, "by Ti vacancies": {"r²SCAN": 6.22, "PBEsol": 5.02, "RPBE": 5.29, "optB86b-vdW": 5.49}, "by Si vacancies": {"r²SCAN": 2.21, "PBEsol": 2.83, "RPBE": 2.13, "optB86b-vdW": 2.38}}, "lowest of these routes": {"r²SCAN": "by Si vacancies", "PBEsol": "by Si vacancies", "RPBE": "by Si vacancies", "optB86b-vdW": "by Si vacancies"}}}, "notes_on_the_results": {"doubts": ["The route by Ti vacancies has doubts, which its own record lists."]}, "run_times": ["r²SCAN relaxation of the perfect supercell, in our DFT code (120 atoms): 64 s on 16 vCPUs (AMD EPYC).", "r²SCAN single points at the full cutoff, on the fine mesh with a search for lower electronic states, and on the coarse mesh, in our DFT code, 8 runs (120 to 121 atoms): 31 to 42 s each on one H100.", "single points in PBEsol, RPBE, optB86b-vdW, in our DFT code, 4 runs (120 to 121 atoms): 10 to 30 s each on one H100.", "relaxations of a reference crystal or molecule in each functional, in our DFT code, 8 runs (2 to 8 atoms): 6 to 86 s each on 8 vCPUs (AMD EPYC).", "a search for single sites' forms with the learned potential PET-OMat-S 1.0, which only proposes structures, 2 runs (120 atoms): 107 to 132 s each on 4 vCPUs (AMD EPYC, Intel Xeon).", "r²SCAN relaxations of one site, in our DFT code, 2 runs (120 atoms): 202 to 405 s each on 8 vCPUs (AMD EPYC).", "a search for forms and paths with the learned potential PET-OMat-S 1.0, which only proposes structures (121 atoms): 1,237 s on 8 vCPUs (AMD EPYC).", "a stretch of the search for the lowest path, which is many r²SCAN relaxations and elastic bands, in our DFT code, 2 runs (121 atoms): 335 to 455 s each on one H100.", "a search for forms and paths with the learned potential PET-MAD-S 1.6, which only proposes structures (121 atoms): 1,719 s on 8 vCPUs (Intel Xeon)."]}